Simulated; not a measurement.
{"material": "amorphous Si₃₀Ge₁₂Te₅₈", "nominal_atomic_percent": {"Ge": 12.0, "Si": 30.0, "Te": 58.0}, "how_its_cells_were_made": "A learned potential (a NEP) cooled 6 melts of about 100 atoms (starting temperature 1200 K) at 0.7 K/ps, under 0.3 GPa, and another, PET-MAD, annealed them. VASP, in r²SCAN+rVV10 without spin, then relaxed each glass's atoms and volume at 0 K. The melts were cooled under a load, which was chosen to bring six trial glasses near their measured densities. So fast a quench leaves more disorder than a real glass has, and the composition may really crystallise or unmix.", "cell": "Number 4 of 6. One cell's values scatter about the glass's.", "atoms_in_the_cell": {"Ge": 12, "Si": 30, "Te": 58}, "structure": {"method": "A learned potential's quench, last relaxed in r²SCAN+rVV10 by our DFT code.", "cubic_cell_side_angstrom": 15.045, "positions_angstrom": {"Ge": [[6.81, 12.81, 9.43], [10.76, 2.45, 4.73], [5.75, 8.08, 14.91], [6.53, 10.51, 0.02], [12.16, 9.2, 6.87], [7.5, 8.75, 9.55], [0.43, 14.53, 0.15], [5.22, 0.8, 1.11], [10.24, 8.44, 8.49], [7.04, 4.37, 9.45], [7.05, 2.51, 1.64], [11.88, 0.22, 1.19]], "Si": [[1.39, 0.65, 2.01], [11.12, 8.25, 1.45], [9.48, 0.34, 1.04], [2.15, 14.97, 6.38], [6.22, 14.21, 14.67], [10.43, 2.58, 9.05], [3.52, 1.76, 14.75], [14.54, 8.32, 2.25], [5.96, 2.56, 12.06], [12.65, 9.66, 2.52], [5.76, 7.05, 4.74], [8.31, 6.07, 2.16], [12.91, 11.53, 1.08], [3.56, 14.76, 2.53], [4.89, 12.24, 14.88], [0.05, 1.18, 3.82], [12.05, 6.06, 1.44], [7.27, 7.02, 6.55], [8.71, 3.68, 7.84], [12.39, 10.34, 10.43], [8.89, 0.03, 7.43], [3.29, 8.16, 3.25], [2.75, 13.36, 7.96], [8.47, 13.51, 0.13], [5.19, 10.13, 11.91], [14.5, 7.29, 9.0], [12.2, 1.9, 7.69], [11.62, 11.25, 14.13], [0.95, 10.76, 8.63], [13.98, 3.35, 10.38]], "Te": [[5.27, 10.42, 9.37], [12.77, 3.82, 6.27], [10.09, 10.93, 9.67], [3.7, 12.27, 2.03], [1.39, 8.66, 9.92], [5.96, 0.0, 12.27], [1.74, 2.96, 1.04], [12.84, 2.1, 2.87], [8.45, 0.76, 3.27], [8.31, 11.51, 1.67], [13.88, 1.04, 9.36], [14.77, 5.65, 13.48], [1.63, 3.04, 4.6], [7.89, 12.89, 6.86], [8.05, 9.4, 6.89], [11.21, 0.0, 6.27], [8.0, 4.09, 11.83], [11.53, 4.05, 10.76], [1.23, 9.57, 3.56], [4.81, 14.49, 8.7], [14.08, 5.94, 2.97], [4.26, 14.75, 4.97], [10.24, 4.44, 2.29], [12.1, 13.24, 2.75], [13.31, 0.42, 14.14], [11.54, 10.54, 4.71], [0.29, 11.93, 0.43], [4.97, 2.89, 9.75], [15.03, 14.2, 5.3], [13.47, 11.22, 8.23], [14.35, 8.54, 14.85], [5.45, 9.39, 3.73], [12.26, 4.8, 14.35], [3.37, 11.46, 13.0], [7.45, 10.9, 12.65], [0.51, 5.04, 9.21], [1.84, 2.28, 7.22], [2.46, 11.19, 6.66], [12.48, 7.78, 10.5], [0.25, 3.05, 12.47], [10.37, 9.02, 14.18], [14.11, 7.53, 6.54], [3.4, 7.35, 0.84], [5.85, 6.59, 8.64], [3.35, 6.55, 5.25], [6.28, 5.07, 3.25], [2.29, 14.99, 13.39], [9.27, 0.47, 9.88], [10.14, 13.15, 13.25], [9.23, 8.15, 3.22], [7.73, 6.34, 14.78], [7.48, 1.95, 6.49], [1.38, 12.81, 10.01], [5.01, 7.66, 12.37], [13.47, 11.53, 12.33], [9.44, 5.65, 6.44], [8.72, 2.12, 14.53], [4.54, 3.79, 13.71]]}}, "density": {"method": "The volume that VASP's r²SCAN+rVV10 gave after the learned potential's quench.", "known_error": "It was about 4% under the measured density in 32 chalcogenide glasses and films.", "g_per_cm3": 4.44}, "thermal_conductivity": {"method": "Calculated by the harmonic theory of Allen and Feldman, in r²SCAN+rVV10 without spin, by our plane-wave PAW DFT code. That relaxed the cell's atoms again at its volume, to 0.003 eV/Å, and found its force constants by perturbation theory, at 300 eV and Γ. They were interpolated to 4×4×4 wavevectors, with the long-ranged forces of the Born charges. A mode's diffusivity sums its couplings to the others by the heat flux, and we gave that sum's delta function a Gaussian's standard deviation of 0.37 meV, which is four spacings of the lower half of the modes. The modes have Bose–Einstein statistics, and the structure is frozen at every temperature. Anharmonicity, the long free paths of sound waves, any electrons' heat and a film's interfaces are left out.", "known_error": "It usually reads low, and it failed its check on changes. For about 35 chalcogenide glasses and films at room temperature, it gave a median of about 0.75 of the measured value, and 0.6 to 1.15 for eight in ten. Most bulk selenides read about 0.7, as did Ge₂Sb₂Te₅, the best-measured film, while one laboratory's films and two Te-rich glasses mostly read high. It followed the changes among bulk Ge–Ga–Se glasses, but among like tellurides it did worse than assuming none. Other temperatures are unchecked, and many such glasses soften or crystallise below 600 K.", "at_300_k_w_per_m_k": 0.122, "along_x_y_and_z_at_300_k_w_per_m_k": [0.121, 0.122, 0.124], "by_temperature_w_per_m_k": {"100 K": 0.111, "150 K": 0.117, "200 K": 0.12, "250 K": 0.121, "300 K": 0.122, "400 K": 0.123, "500 K": 0.124, "600 K": 0.124}}, "dielectric_response": {"method": "Perturbation theory in r²SCAN+rVV10 by our DFT code, on one shifted k-point, with the ions' part from the harmonic modes at Γ. One soft mode can dominate that part in a cell.", "known_error": "These weren't checked against measurements, and defect levels in a quenched cell's gap can inflate them. In 99 chalcogenide cells the electronic constant was a median 6% above that of a method in VASP, and the static one 9%. In this cell, the program warned that the k-points may be too few for this response.", "electronic_dielectric_constant": 9.62, "static_dielectric_constant": 13.6, "mean_born_charges_e": {"Ge": 1.57, "Si": 1.53, "Te": -1.12}}, "run_times": ["r²SCAN+rVV10 relaxation, perturbation theory with a field and Allen–Feldman sums in our DFT code (100 atoms): 1,126 s on 16 vCPUs (AMD EPYC)."]}